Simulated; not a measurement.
{"formula": "Ag3Cu4F12", "space_group": "C2/m", "property": "relaxed structure and formation energy", "method": {"name": "r²SCAN+U (U = 3 eV on Cu)", "program": "dft", "known_error": "On oxides, oxysalts and halides of mono- and divalent Cu in our tests, each left out of the fit of its elements' energies, it missed measured formation enthalpies by 0.02 eV per atom on average. Its competing phases and elements may have used any of our builds. Put on one zero, their energies agreed within 0.13 meV per atom in nine of ten, but about one magnetic run in fifty ended in another state."}, "notes": ["The hull is built from a list of measured and predicted phases of these elements, in the same method. Most of those were relaxed by a learned potential and then loosely by DFT, which in a few left the potential's cell as it was.", "The energies of the metals with a U, and of O₂, F₂ and Cl₂, each have a shift that is fitted to measured formation enthalpies.", "The states at the Fermi level are averaged over about 0.1 eV.", "A label such as Ag1 counts that element's sites, in the structure's order.", "The formation energy is relative to fcc Ag, Cu's fitted energy and F₂'s fitted energy.", "r²SCAN+U can choose the wrong magnetic order, or give one to a crystal that really has none.", "With a U, an order of the d orbitals can distort a crystal far more than it really does."], "caution": "Some of these results are doubtful; see the notes after them.", "values": {"formation_energy_eV_per_atom": -1.631, "energy_above_hull_meV_per_atom": 20, "band_gap_eV": 0.0, "states_at_fermi_level_per_eV_per_atom": 0.57, "unenhanced_sommerfeld_coefficient_mJ_per_K2_per_mol_of_atoms": 1.35, "density_g_per_cm3": 5.41, "volume_Å3_per_atom": 13.02, "magnetic_order": "antiferromagnetic", "kind_of_order_is_decided_in_this_method": false, "net_moment_μB_per_formula_unit": 0.0, "dimensions_of_bonding": 3, "is_polar": false, "nearest_neighbours_Å": {"Cu–F": 1.9, "Ag–F": 2.22}, "neighbours": {"Ag1": "8 F (4 at 2.26 and 4 at 2.88 Å) [2 more F at 3.12 Å]", "Ag2": "8 F (2 at 2.45, 2 at 2.50 and 4 at 2.63 Å) [distorted AgF₈ cube]", "Ag3": "6 F (4 at 2.22 and 2 at 2.83 Å) [2 more F at 2.92 Å]", "Cu1 and Cu2": "6 F (4 at 1.90 to 1.95 and 2 at 2.27 to 2.31 Å) [CuF₆ octahedron, uneven bonds, angles 84 to 96°]", "F1": "2 Cu at 1.92 Å (160° apart) and 2 Ag at 2.50 and 2.83 Å", "F2": "2 Cu at 1.95 Å (153° apart) and 1 Ag at 2.45 Å", "F3 and F4": "2 Cu (1 at 1.90 and 1 at 2.27 to 2.31 Å) and 2 Ag (1 at 2.22 to 2.26 and 1 at 2.63 to 2.88 Å)"}, "shortest_distances_of_other_pairs_Å": {"Ag–Cu": 3.39, "Ag–Ag": 3.79, "Cu–Cu": 3.79}, "lowest_mixture_of_other_formulas": [{"formula": "CuF2", "space_group": "P2_1/c", "share_of_atoms": 0.474, "formation_energy_eV_per_atom": -1.878, "structure_is_from": "the Materials Project"}, {"formula": "Ag2CuF4", "space_group": "P2_1/c", "share_of_atoms": 0.368, "formation_energy_eV_per_atom": -1.491, "structure_is_from": "our own calculations"}, {"formula": "AgF2", "space_group": "Pbca", "share_of_atoms": 0.158, "formation_energy_eV_per_atom": -1.342, "structure_is_from": "the Materials Project"}], "energy_above_that_mixture_meV_per_atom": 20}, "structure": {"cell": {"a": 11.233, "b": 7.587, "c": 8.033, "beta": 133.73}, "sites": [["Ag", "2a", 0, 0, 0], ["Ag", "2b", 0, 0.5, 0], ["Ag", "2c", 0, 0, 0.5], ["Cu", "4e", 0.25, 0.25, 0], ["Cu", "4f", 0.25, 0.25, 0.5], ["F", "4i", 0.2698, 0, 0.9835], ["F", "4i", 0.2957, 0, 0.5781], ["F", "8j", 0.0241, 0.2021, 0.3258], ["F", "8j", 0.1881, 0.2182, 0.1662]], "relaxed_in": "r²SCAN+U (U = 3 eV on Cu)", "before_relaxation": {"source": "a calculated one from the Alexandria database", "space_group": "Im-3", "cell": {"a": 7.932}, "sites": [["Ag", "6b", 0, 0.5, 0.5], ["Cu", "8c", 0.25, 0.25, 0.25], ["F", "24g", 0, 0.2126, 0.2919]]}}, "notes_on_the_results": {"notes": ["DFT reaches this structure both by itself and after a learned potential has taken the relaxation's first steps. No distortion of lower symmetry was looked for, except any that an order of spins or orbitals brings, so the crystal may be unstable against one.", "The crystal's relaxation began in space group Im-3 with 19 atoms in the primitive cell, and didn't keep that symmetry.", "Through its 8 F, Ag1 shares edges with 4 Ag and 8 Cu. Through its 8 F, Ag2 shares edges with 2 Ag and 8 Cu, and corners with 2 Ag. Through its 6 F, Ag3 shares edges with 2 Ag and 4 Cu, and corners with 2 Ag (Ag–F–Ag 99°) and 4 Cu. Through its 6 F, Cu1 shares edges with 6 Ag, and corners with 6 Cu (Cu–F–Cu 149 to 160°). Through its 6 F, Cu2 shares edges with 4 Ag, and corners with 2 Ag and 6 Cu (Cu–F–Cu 149 to 153°).", "No other structure of this formula was found to lie lower.", "The magnetic order is undecided, since the lowest states are too close to rank with confidence.", "Occupations of the d shells' natural orbitals, out of 1 for each spin, with U = 3 eV on Cu: Cu1, majority 1.00 × 2, 0.99 × 3 and minority 1.00 × 2, 0.99, 0.98, 0.22; Cu2, majority 1.00 × 2, 0.99 × 3 and minority 1.00 × 2, 0.99, 0.98, 0.22.", "The electrons with a U may settle in several states, and this is the lowest that a search found in this cell. The orbitals with a U have less symmetry than the starting structure, and the atoms were free to follow.", "Its Fermi level lies less than 0.1 eV below a gap of about 1.8 eV, with 2 holes between them for every 38 atoms.", "The crystal comes out as a metal with its U, which suits insulators: a U favours moments, and an order of charges or orbitals that would open a gap can be missed."]}, "run_times": {"relaxation_and_ground_state": ["The learned potential PET-MAD, first guess at the structure, which DFT may not use (19 atoms): 12 s on 4 vCPUs (AMD EPYC).", "r²SCAN+U single point, 3 runs (19 atoms, 32 k-points, spin-polarised): 27 to 39 s each on 4 vCPUs (AMD EPYC), summing to 99 s.", "r²SCAN+U single point, 4 runs (19 atoms, 108 k-points, spin-polarised, light settings): 31 to 33 s each on 16 vCPUs (AMD EPYC), summing to 2.1 min.", "r²SCAN+U search for the lowest filling of the orbitals, 5 runs (spin-polarised, light settings): from 55 s (38 atoms, 8 k-points) to 10 min (19 atoms, 3×3×3 k-mesh) on 4 vCPUs (AMD EPYC), summing to 24 min.", "r²SCAN+U single point, 16 runs: from 11 s (19 atoms, 108 k-points, light settings) to 50 s (19 atoms, 32 k-points, spin-polarised) on 4 vCPUs (AMD EPYC), summing to 5.8 min.", "r²SCAN+U single point, 17 runs (spin-polarised): from 10 s (19 atoms, 108 k-points, light settings) to 4.1 min (38 atoms, 180 k-points) on 16 vCPUs (AMD EPYC), summing to 12 min.", "r²SCAN+U relaxation, 8 runs (spin-polarised): from 15 s (19 atoms, 4×4×4 k-mesh, 2 steps) to 9.5 min (38 atoms, 180 k-points, 11 steps) on 16 vCPUs (AMD EPYC), summing to 18 min.", "r²SCAN+U single point with band energies (38 atoms, 180 k-points, bands at 155 k-points, spin-polarised): 4.7 min on 16 vCPUs (AMD EPYC).", "Together these used 12 vCPU-hours."]}}